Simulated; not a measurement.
{"material": "amorphous SiO₂/largely crystalline HfO₂ with an oxide layer of Tb, at 10.9×10¹⁴ cations/cm²", "family": "thinner and thicker dipole layers between amorphous silica and largely crystalline hafnia", "design": {"dopant": "Tb", "codopant": null, "share": 50, "cations": 12}, "added_cations_1e14_per_cm2": {"Tb": 10.88}, "method": "Learned potentials made this structure. NEP89 quenched the two films, and PET-MAD relaxed them, and then, with every mass set to 25 u, melted the middle of the stack at 5000 K, held it at 3200 K for 4.5 ps, cooled it to 1400 K in 9 ps and then to 100 K, and relaxed it. r²SCAN in our DFT code at 500 eV (PAW, Γ point, dipole correction) then relaxed it for up to 12 steps, towards 0.12 eV/Å. Atoms tagged 0 stayed where the potentials put them, and those tagged 2 moved as one body. The undoped stacks' and crystalline oxides' values were calculated beforehand in our DFT code, with the same PAW files. A threshold shift is the vacuum step of a blank, which is the same stack with a layer of HfO₂, less this stack's. The learned potential is poor for open 4f shells, so it melted Y in place of Tb, and only the DFT relaxation tells the two apart. There Tb is trivalent, with its 4f electrons held in the core, so their levels are left out of the gap. The blank's layer has as many cations as this one. What HSE06 adds to the blank is taken from a blank with eight. No cell was tested for whether bonds still join the silica to the hafnia.", "check_against_measurements": "At this dose the method failed its check. With La, Al and Y, mean shifts from the blank were 0.37 V off, where predicting no shift gives 0.29, though the three came out in the measured order. From the stack with no layer, which wasn't the check's zero, they were 0.20 V off. The measured values were interpolated or scaled from other doses, and the other elements and quantities are unchecked at this one. No measured shift was compared for Tb.", "limits": "There is no silicon channel, gate metal or fixed charge, and the layer was put at the interface by hand. The potentials have no explicit long-range electrostatics. PET-MAD's energies favour large dipoles more than r²SCAN's do, so it probably exaggerates differences between layers. The slab's free faces can set its gap. The melt's height is fixed by an assumed volume for each oxide, which the added thickness mostly repeats.", "note": "This is one small glass. Its step scatters from glass to glass by 0.6 to 1.2 V, depending on the layer, so only the mean of many is a prediction. A state's shares are as our DFT code divides it among the atoms, and another division would give other shares.", "caution": "Some of these results are doubtful; see the notes after them.", "zero_of_the_shifts": "The blank only adds HfO₂ to HfO₂, which should shift nothing, yet its vacuum step lies 0.41 ± 0.05 V from that of the stack with no layer, for an unknown cause. So the zero of these shifts is unsure by about that much, and those from the blank were mostly more negative than the measured ones.", "threshold_shift_of_all_cells_V": {"mean": -0.633, "standard_error": 0.089, "cells": 128, "mean_from_the_stack_with_no_layer": -0.223}, "r2SCAN": {"vacuum_step_hafnia_less_silica_eV": -0.81, "slab_gap_eV": 4.163, "highest_filled_state_shares": {"O": 0.95, "Si": 0.0, "Hf": 0.04, "Tb": 0.0}, "lowest_empty_state_shares": {"O": 0.4, "Si": 0.0, "Hf": 0.6, "Tb": 0.0}, "threshold_shift_V": -0.274, "largest_force_left_eV_per_angstrom": 0.106, "dopants": {"Tb": {"effective_coordination_number": 5.53, "oxygen_bond_angstrom": 2.294, "share_of_its_oxygens_on_Si": 0.24, "share_of_its_oxygens_on_Hf": 0.68}}, "Si_O_Si_bridges": 44, "oxygens_on_one_Si": 8, "O_O_bonds": 0}, "structure_from_the_learned_potentials": {"cell_angstrom": [10.5, 10.5, 31.0], "elements": "O O O Si O O Si O O Si Si Si O O Si Si O Si O Si O Si Si Si O O Si O Si O O O Si Si O O Si O O Si O O Si O O O O O O O O O O Si O Si Si O O Si O O O O O O O O Si O O O O O O O Hf Hf Hf Hf Hf Hf O Hf O Hf O O O O Hf O Hf O O O Hf O O Hf O O O O O O Hf Hf O O O O Hf Hf O O O O O O O O O O Hf O O O O O Hf Hf Hf Hf O Hf O Hf O O O O O Hf Tb O O O O Tb O O Tb O O Tb O Tb Tb Tb O O O O O Tb O O Tb Tb O Tb Tb O", "tags": "100100001000001110111101111100100010100001000010111100110001100001110101211222212111111212221122221122111111212121212111212221212211222212121221111111111111111111111111111111", "positions_angstrom": [[3.592, 1.071, 12.401], [1.394, 6.51, 7.629], [8.62, 4.161, 5.372], [0.107, 6.914, 11.362], [8.257, 10.079, 8.911], [5.277, 7.773, 5.843], [3.845, 8.242, 6.411], [9.301, 0.424, 6.81], [5.327, 8.303, 10.365], [4.896, 7.31, 9.122], [1.675, 0.043, 8.997], [8.517, 4.153, 8.5], [9.757, 8.275, 7.543], [2.667, 0.768, 7.96], [7.527, 0.655, 9.985], [6.473, 3.185, 13.18], [4.586, 6.864, 12.74], [6.628, 7.547, 6.697], [3.94, 6.45, 10.188], [2.578, 10.295, 12.049], [4.1, 2.303, 10.125], [4.752, 7.115, 14.344], [4.367, 3.67, 6.414], [4.222, 7.636, 11.383], [7.921, 9.74, 13.387], [9.244, 6.118, 11.962], [8.883, 4.589, 11.505], [10.268, 3.743, 11.693], [2.022, 5.938, 6.246], [6.277, 7.185, 8.264], [8.614, 0.992, 11.222], [3.202, 4.806, 6.28], [3.911, 0.792, 6.95], [8.727, 9.536, 7.461], [6.669, 2.04, 9.554], [3.847, 7.892, 8.015], [7.516, 0.397, 12.354], [3.892, 2.138, 5.992], [4.679, 3.568, 8.004], [0.535, 7.675, 8.349], [0.061, 2.708, 6.54], [7.718, 4.138, 12.563], [7.195, 4.681, 6.042], [7.486, 8.92, 6.629], [1.434, 8.998, 8.593], [0.747, 5.16, 5.53], [1.624, 10.337, 13.367], [3.81, 9.864, 6.169], [0.035, 7.008, 9.744], [6.935, 1.65, 13.225], [6.317, 6.837, 14.637], [5.064, 3.298, 12.376], [7.202, 4.192, 7.58], [10.064, 4.243, 6.191], [3.822, 6.06, 15.176], [1.224, 4.306, 12.245], [5.148, 2.332, 8.932], [7.341, 6.294, 5.981], [0.371, 0.977, 8.796], [3.817, 2.514, 11.683], [2.019, 0.173, 10.568], [2.702, 7.331, 5.657], [9.688, 4.899, 7.642], [8.979, 2.593, 8.616], [5.714, 4.137, 5.564], [1.319, 5.862, 11.787], [2.445, 3.382, 11.735], [8.311, 4.666, 10.002], [9.943, 1.676, 7.664], [1.271, 4.122, 13.863], [5.21, 1.019, 7.945], [3.222, 8.817, 11.86], [10.065, 0.981, 25.628], [2.777, 3.961, 19.19], [10.038, 10.053, 21.986], [1.316, 3.375, 23.612], [3.068, 4.792, 24.094], [1.316, 2.129, 25.2], [8.321, 7.374, 25.204], [1.192, 7.365, 21.773], [6.568, 4.793, 24.093], [1.248, 0.388, 21.299], [7.442, 0.173, 16.676], [8.243, 9.218, 21.237], [4.872, 0.177, 19.726], [4.779, 3.669, 19.828], [6.534, 7.995, 17.397], [8.327, 8.623, 23.621], [10.033, 4.729, 21.917], [1.317, 5.902, 23.813], [10.068, 10.038, 24.106], [1.319, 8.624, 23.62], [3.268, 9.485, 19.49], [3.033, 6.95, 22.491], [10.071, 8.67, 25.583], [3.067, 8.672, 25.576], [8.317, 2.127, 25.198], [3.065, 3.424, 25.569], [8.398, 2.318, 18.308], [8.391, 5.899, 21.382], [10.066, 3.423, 25.574], [4.816, 0.654, 23.81], [9.638, 7.501, 21.549], [1.464, 6.138, 17.339], [4.99, 2.662, 17.99], [1.58, 8.836, 20.535], [4.935, 1.048, 21.54], [1.795, 5.434, 15.453], [4.819, 5.906, 23.805], [3.134, 8.512, 17.83], [6.564, 3.423, 25.564], [4.238, 5.273, 20.885], [3.065, 10.04, 24.103], [7.081, 6.501, 18.401], [3.072, 6.229, 25.622], [8.049, 4.743, 19.802], [8.319, 0.65, 23.814], [0.354, 2.121, 21.334], [0.296, 9.272, 16.938], [3.62, 2.515, 21.111], [3.066, 0.984, 25.625], [6.27, 2.358, 20.592], [1.315, 0.652, 23.815], [4.814, 3.38, 23.61], [6.566, 10.041, 24.102], [6.553, 5.578, 22.109], [6.568, 6.23, 25.621], [0.113, 3.593, 19.339], [8.323, 3.374, 23.612], [8.319, 5.903, 23.81], [10.315, 7.37, 16.707], [4.859, 6.875, 21.794], [4.815, 2.13, 25.194], [4.82, 7.376, 25.2], [10.068, 6.228, 25.626], [10.068, 4.79, 24.098], [4.241, 7.866, 20.181], [1.319, 7.375, 25.205], [1.249, 7.497, 15.034], [6.57, 8.672, 25.574], [3.158, 10.423, 21.95], [4.818, 8.628, 23.618], [6.564, 0.983, 25.623], [1.326, 3.894, 20.766], [8.059, 5.604, 14.772], [0.342, 2.522, 16.724], [8.279, 0.121, 19.867], [0.175, 8.331, 12.017], [8.862, 7.788, 15.271], [2.303, 2.32, 17.743], [6.539, 10.103, 22.006], [4.531, 8.651, 14.85], [6.873, 8.945, 15.479], [10.034, 0.654, 14.871], [1.498, 5.916, 20.466], [9.42, 4.247, 17.651], [2.878, 3.864, 16.195], [6.594, 1.011, 18.46], [10.106, 9.194, 13.866], [3.085, 6.28, 18.892], [10.088, 5.328, 15.713], [9.12, 6.624, 18.12], [7.366, 5.083, 16.822], [5.169, 5.409, 18.414], [6.508, 10.472, 11.114], [9.569, 0.663, 16.978], [7.314, 7.51, 20.38], [6.368, 3.84, 14.637], [8.751, 2.589, 20.46], [2.557, 9.194, 15.856], [1.944, 0.654, 19.396], [1.264, 1.844, 14.688], [5.123, 4.302, 16.426], [2.552, 0.836, 16.1]]}, "structure_after_r2SCAN": {"cell_angstrom": [10.5, 10.5, 31.0], "elements": "O O O Si O O Si O O Si Si Si O O Si Si O Si O Si O Si Si Si O O Si O Si O O O Si Si O O Si O O Si O O Si O O O O O O O O O O Si O Si Si O O Si O O O O O O O O Si O O O O O O O Hf Hf Hf Hf Hf Hf O Hf O Hf O O O O Hf O Hf O O O Hf O O Hf O O O O O O Hf Hf O O O O Hf Hf O O O O O O O O O O Hf O O O O O Hf Hf Hf Hf O Hf O Hf O O O O O Hf Tb O O O O Tb O O Tb O O Tb O Tb Tb Tb O O O O O Tb O O Tb Tb O Tb Tb O", "tags": "100100001000001110111101111100100010100001000010111100110001100001110101211222212111111212221122221122111111212121212111212221212211222212121221111111111111111111111111111111", "positions_angstrom": [[3.653, 1.082, 12.368], [1.394, 6.51, 7.629], [8.62, 4.161, 5.372], [0.137, 6.964, 11.346], [8.257, 10.079, 8.911], [5.277, 7.773, 5.843], [3.845, 8.242, 6.411], [9.301, 0.424, 6.81], [5.338, 8.288, 10.369], [4.896, 7.31, 9.122], [1.675, 0.043, 8.997], [8.517, 4.153, 8.5], [9.757, 8.275, 7.543], [2.667, 0.768, 7.96], [7.544, 0.688, 9.951], [6.545, 3.2, 13.129], [4.559, 6.816, 12.706], [6.628, 7.547, 6.697], [3.939, 6.437, 10.16], [2.638, 10.301, 12.027], [4.088, 2.298, 10.103], [4.817, 7.185, 14.276], [4.367, 3.67, 6.414], [4.217, 7.608, 11.362], [8.002, 9.769, 13.294], [9.303, 6.127, 11.966], [8.944, 4.612, 11.456], [10.352, 3.796, 11.558], [2.022, 5.938, 6.246], [6.277, 7.185, 8.264], [8.636, 1.057, 11.162], [3.202, 4.806, 6.28], [3.911, 0.792, 6.95], [8.727, 9.536, 7.461], [6.672, 2.066, 9.533], [3.847, 7.892, 8.015], [7.57, 0.434, 12.299], [3.892, 2.138, 5.992], [4.679, 3.568, 8.004], [0.535, 7.675, 8.349], [0.061, 2.708, 6.54], [7.801, 4.111, 12.497], [7.195, 4.681, 6.042], [7.486, 8.92, 6.629], [1.434, 8.998, 8.593], [0.747, 5.16, 5.53], [1.752, 10.332, 13.385], [3.81, 9.864, 6.169], [0.007, 7.017, 9.729], [6.963, 1.653, 13.193], [6.374, 6.888, 14.531], [5.138, 3.315, 12.31], [7.202, 4.192, 7.58], [10.064, 4.243, 6.191], [3.895, 6.213, 15.196], [1.277, 4.379, 12.164], [5.148, 2.332, 8.932], [7.341, 6.294, 5.981], [0.371, 0.977, 8.796], [3.87, 2.53, 11.666], [2.031, 0.18, 10.566], [2.702, 7.331, 5.657], [9.688, 4.899, 7.642], [8.979, 2.593, 8.616], [5.714, 4.137, 5.564], [1.388, 5.927, 11.695], [2.504, 3.402, 11.758], [8.313, 4.714, 9.979], [9.943, 1.676, 7.664], [1.265, 4.252, 13.774], [5.21, 1.019, 7.945], [3.25, 8.816, 11.821], [10.3, 1.209, 25.414], [2.952, 4.127, 19.045], [10.25, 10.247, 21.774], [1.55, 3.602, 23.398], [3.303, 5.019, 23.879], [1.55, 2.356, 24.986], [8.556, 7.601, 24.989], [1.402, 7.545, 21.6], [6.802, 5.02, 23.878], [1.478, 0.569, 21.119], [7.547, 0.314, 16.464], [8.47, 9.388, 21.04], [5.053, 0.28, 19.522], [4.921, 3.82, 19.703], [6.574, 8.15, 17.279], [8.562, 8.85, 23.406], [10.27, 4.933, 21.721], [1.552, 6.13, 23.598], [10.303, 10.265, 23.892], [1.554, 8.851, 23.405], [3.433, 9.606, 19.271], [3.262, 7.225, 22.293], [10.306, 8.897, 25.368], [3.302, 8.899, 25.362], [8.551, 2.354, 24.984], [3.3, 3.652, 25.354], [8.535, 2.478, 18.101], [8.605, 6.073, 21.171], [10.301, 3.65, 25.359], [5.051, 0.881, 23.595], [9.843, 7.688, 21.328], [1.491, 6.196, 17.23], [5.108, 2.807, 17.854], [1.777, 9.008, 20.355], [5.138, 1.161, 21.328], [1.86, 5.534, 15.354], [5.053, 6.134, 23.59], [3.146, 8.622, 17.633], [6.799, 3.65, 25.35], [4.36, 5.391, 20.814], [3.3, 10.267, 23.888], [7.196, 6.664, 18.245], [3.306, 6.456, 25.407], [8.294, 4.872, 19.62], [8.554, 0.877, 23.599], [0.549, 2.283, 21.199], [0.335, 9.433, 16.492], [3.784, 2.618, 20.94], [3.301, 1.211, 25.41], [6.44, 2.494, 20.397], [1.549, 0.879, 23.601], [5.049, 3.607, 23.395], [6.801, 10.268, 23.887], [6.771, 5.73, 21.884], [6.803, 6.457, 25.406], [0.335, 3.676, 19.173], [8.557, 3.602, 23.397], [8.554, 6.13, 23.595], [10.398, 7.483, 16.535], [5.066, 7.036, 21.573], [5.05, 2.357, 24.98], [5.054, 7.603, 24.985], [10.302, 6.455, 25.411], [10.303, 5.017, 23.883], [4.418, 7.986, 19.936], [1.553, 7.602, 24.99], [1.356, 7.545, 14.888], [6.804, 8.899, 25.359], [3.381, 10.56, 21.756], [5.052, 8.856, 23.403], [6.799, 1.21, 25.408], [1.501, 4.056, 20.642], [8.16, 5.683, 14.622], [0.455, 2.704, 16.519], [8.497, 0.291, 19.662], [0.208, 8.383, 11.987], [8.908, 7.847, 15.134], [2.373, 2.481, 17.629], [6.778, 10.305, 21.795], [4.639, 8.755, 14.667], [6.934, 9.044, 15.334], [10.068, 0.912, 14.614], [1.7, 6.082, 20.317], [9.57, 4.426, 17.549], [2.987, 3.954, 16.011], [6.718, 1.184, 18.264], [10.18, 9.314, 13.854], [3.213, 6.416, 18.707], [10.172, 5.486, 15.585], [9.234, 6.842, 18.002], [7.488, 5.249, 16.692], [5.335, 5.541, 18.331], [6.545, 10.489, 11.077], [9.653, 0.86, 16.747], [7.482, 7.672, 20.217], [6.448, 3.879, 14.564], [8.944, 2.683, 20.274], [2.643, 9.329, 15.624], [2.126, 0.796, 19.214], [1.393, 2.003, 14.544], [5.222, 4.449, 16.321], [2.64, 0.969, 15.986]]}, "notes_on_the_results": {"known_limit": "Where our DFT code holds a lanthanide's 4f shell in the core, it uses pslibrary's PAW files with an added f projector. That projector was set by agreement with VASP, so a repeat in VASP isn't wholly independent. "}, "run_times": ["melt and quench of 2 cells with the learned potential PET-MAD, 64 runs (174 atoms): 2,714 to 5,619 s each on 4 vCPUs (AMD EPYC, Intel Xeon).", "r²SCAN relaxation in our DFT code, 128 runs (174 atoms): 144 to 793 s each on 16 vCPUs (AMD EPYC, Intel Xeon).", "HSE06 single point in our DFT code, 4 runs (174 atoms): 538 to 1,112 s each on 16 vCPUs (AMD EPYC, Intel Xeon)."]}